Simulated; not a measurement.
{"formula": "Y4BiN3", "space_group": "P6_3/mmc", "property": "Bader charges", "method": {"name": "r²SCAN, with Bader's analysis of the density", "program": "our DFT code", "known_error": "In our tests on over 100 crystals, our DFT code's and VASP's mean charges of an element differed by 0.01 e in the median, and by about 0.3 e at most, in perchlorates, where our DFT code's match a calculation with all the electrons."}, "notes": ["Sites are numbered by element in the order of the structure's list, and are given only where an element's atoms differ by 0.05 e or more.", "A Bader charge is not an oxidation state: in a salt it's usually smaller, and in an alloy it also counts how the atoms share the space.", "Our own script averages the atoms' charges, and gives any maximum of the density on a bond between two like atoms of a non-metal or metalloid to those atoms.", "Electrons between the atoms, as in an electride, count as an atom's unless the density has a maximum there.", "The values leave out spin–orbit coupling."], "structure": {"cell": {"a": 3.542, "c": 26.281}, "sites": [["Y", "4e", 0, 0, 0.1545], ["Y", "4f", "1/3", "2/3", 0.0513], ["Bi", "2c", "1/3", "2/3", 0.25], ["N", "2a", 0, 0, 0], ["N", "4f", "1/3", "2/3", 0.6094]], "relaxed_in": "r²SCAN", "starting_structure": "a calculated one from the Open Quantum Materials Database"}, "values": {"mean_charges_e": {"Y": 1.79, "Bi": -1.12, "N": -2.01}, "charges_of_unlike_sites_e": {"Y1": 1.72, "Y2": 1.86}, "mean_basin_volumes_Å3": {"Y": 14.4, "Bi": 34.8, "N": 16.8}}, "ground_state": {"method": "r²SCAN", "program": "our DFT code", "energy_above_hull_meV_per_atom": 136, "magnetic_order": "none"}, "run_times": {"this_property": ["Our DFT code, r²SCAN single point with Bader charges (16 atoms, 392 k-points): 30 s on 4 vCPUs (AMD EPYC)."]}}